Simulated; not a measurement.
{"material": "Ag(111) on Mo-ended Mo₃Si(110) (A15 structure)", "family": "metal films on silicides and a germanide", "design": {"metal": "Ag(111)", "substrate": "Mo3Si(110):Mo"}, "interface": "Ag(111) on Mo-ended Mo₃Si(110) (A15 structure)", "metal_structure": "fcc", "model": "A clean film on a clean face, at 0 K. It is strained to a common cell with at least six of its atoms to a layer, and never to a smaller one or a multiple of that, even where the two lattices match, so it usually meets the face at many different sites. The work of adhesion is the work to part them, or twice the metal's surface energy if that is less. The contact angle follows from it by the Young–Dupré equation.", "method": "r²SCAN+rVV10 with PAW at 450 eV, in the DFT code. The learned potential PET-MAD searched for the face's reconstruction and the film's placing, and DFT relaxed the lowest that it found, with the ceramic's lower half held and the film's outer layers rigid. There is no dipole correction. Each material's crystal and surface energy, and an insulator's band edges, were calculated once beforehand, and aren't among this design's timed runs.", "check_against_measurements": {"summary": "No measurement of wetting was found for these crystals, so the values are unchecked. On insulating oxides and halides, the same method's changes were 0.73 J/m² off, against 0.84 for predicting none.", "properties": {}}, "warnings": ["This face's ending names its highest atoms, or an ionic crystal's highest cation, which needn't make up its whole outer plane."], "work_of_adhesion_J_per_m2": 2.48, "work_to_part_J_per_m2": 2.85, "work_to_part_before_sides_relax_J_per_m2": 3.29, "work_to_part_by_PET_MAD_J_per_m2": 2.34, "given_back_as_sides_relax_J_per_m2": {"film": 0.41, "ceramic": 0.02}, "contact_angle_degrees": 0, "metal_surface_energy_J_per_m2": 1.24, "ceramic_surface_energy_mean_of_both_faces_J_per_m2": 3.19, "first_layer_above_highest_ceramic_atom_angstrom": 2.01, "first_layer_to_nearest_ceramic_atom": {"Ag–Mo": {"least_angstrom": 2.62, "mean_angstrom": 2.79, "film_atoms": 14, "film_atoms_near_the_least": 12, "near_means_within_angstrom": 0.35}, "Ag–Si": {"least_angstrom": 4.55, "mean_angstrom": 4.89, "film_atoms": 14, "film_atoms_near_the_least": 8, "near_means_within_angstrom": 0.35}}, "in_the_top_angstrom_of_a_cell_of_the_bare_face": "4 Mo", "area_angstrom2": 100.8, "film_principal_strains": [0.0251, -0.0235], "angle_as_laid_between_film_shortest_in_plane_bond_and_face_shortest_repeat_degrees": 31.2, "k_mesh": [5, 2, 1], "crystals": ["Mo₃Si is indexed in Pm-3n, with a = 4.874 Å, as DFT relaxed it. It started from the Crystallography Open Database's entry 1539541, which PET-MAD relaxed first."], "structure_relaxed_by_PET_MAD": {"cell_angstrom": [[0.0, -4.874, 0.0], [20.679, 0.0, 0.0], [0.0, 0.0, 29.543]], "elements": ["Mo", "Mo", "Mo", "Mo", "Mo", "Mo", "Mo", "Mo", "Mo", "Mo", "Mo", "Mo", "Mo", "Mo", "Mo", "Mo", "Mo", "Mo", "Si", "Si", "Si", "Si", "Si", "Si", "Mo", "Mo", "Mo", "Mo", "Mo", "Mo", "Mo", "Mo", "Mo", "Mo", "Mo", "Mo", "Mo", "Mo", "Mo", "Mo", "Mo", "Mo", "Si", "Si", "Si", "Si", "Si", "Si", "Mo", "Mo", "Mo", "Mo", "Mo", "Mo", "Mo", "Mo", "Mo", "Mo", "Mo", "Mo", "Mo", "Mo", "Mo", "Mo", "Mo", "Mo", "Si", "Si", "Si", "Si", "Si", "Si", "Ag", "Ag", "Ag", "Ag", "Ag", "Ag", "Ag", "Ag", "Ag", "Ag", "Ag", "Ag", "Ag", "Ag", "Ag", "Ag", "Ag", "Ag", "Ag", "Ag", "Ag", "Ag", "Ag", "Ag", "Ag", "Ag", "Ag", "Ag", "Ag", "Ag", "Ag", "Ag", "Ag", "Ag", "Ag", "Ag", "Ag", "Ag", "Ag", "Ag", "Ag", "Ag", "Ag", "Ag", "Ag", "Ag", "Ag", "Ag", "Ag", "Ag", "Ag", "Ag", "Ag", "Ag", "Ag", "Ag"], "positions_angstrom": [[17.948, -2.437, 14.656], [4.078, -2.461, 14.625], [11.022, -2.431, 14.679], [19.987, 0.018, 14.675], [6.263, -0.018, 14.625], [13.055, 0.015, 14.659], [15.507, -1.217, 13.89], [1.688, -1.226, 13.803], [8.654, -1.226, 13.799], [15.51, -3.653, 13.888], [1.684, -3.665, 13.8], [8.654, -3.661, 13.8], [19.756, -2.434, 13.113], [5.987, -2.444, 13.134], [12.877, -2.435, 13.155], [18.14, -4.874, 13.15], [4.355, -4.882, 13.133], [11.264, -4.873, 13.108], [20.669, 0.0, 12.151], [6.909, -0.003, 12.152], [13.809, 0.003, 12.172], [17.21, -2.434, 12.166], [3.433, -2.441, 12.152], [10.351, -2.437, 12.148], [14.643, -2.436, 11.345], [0.841, -2.438, 11.304], [7.742, -2.44, 11.312], [16.372, -4.874, 11.343], [2.595, -4.878, 11.313], [9.498, -4.875, 11.301], [18.947, -1.218, 10.484], [5.171, -1.222, 10.488], [12.074, -1.219, 10.484], [18.947, -3.656, 10.487], [5.17, -3.66, 10.488], [12.074, -3.656, 10.486], [16.371, -2.437, 9.588], [2.585, -2.437, 9.588], [9.478, -2.437, 9.588], [14.648, 0.0, 9.588], [0.862, 0.0, 9.588], [7.755, 0.0, 9.588], [17.232, -4.874, 8.712], [3.446, -4.874, 8.712], [10.339, -4.874, 8.712], [13.787, -2.437, 8.712], [0.001, -2.437, 8.712], [6.894, -2.437, 8.712], [18.186, -2.437, 7.866], [4.4, -2.437, 7.866], [11.294, -2.437, 7.866], [19.725, -4.874, 7.866], [5.939, -4.874, 7.866], [12.832, -4.874, 7.866], [15.509, -1.219, 7.016], [1.723, -1.219, 7.016], [8.616, -1.219, 7.016], [15.51, -3.656, 7.016], [1.724, -3.656, 7.016], [8.616, -3.656, 7.016], [19.902, -2.438, 6.063], [6.116, -2.438, 6.063], [13.009, -2.438, 6.063], [18.009, 0.0, 6.063], [4.223, 0.0, 6.063], [11.116, 0.0, 6.063], [20.595, -0.001, 5.5], [6.809, -0.001, 5.5], [13.702, -0.001, 5.5], [17.316, -2.437, 5.5], [3.53, -2.437, 5.5], [10.423, -2.437, 5.5], [1.735, -7.36, 16.598], [0.504, -4.934, 17.071], [4.506, -7.288, 17.257], [3.258, -4.899, 16.06], [7.086, -7.332, 16.06], [5.842, -4.851, 17.256], [9.844, -7.366, 17.082], [8.615, -4.918, 16.588], [13.286, -7.302, 16.514], [11.494, -4.878, 16.916], [16.195, -7.304, 16.832], [14.822, -4.866, 16.826], [19.527, -7.318, 16.903], [17.72, -4.87, 16.498], [1.518, -3.932, 19.356], [0.003, -6.471, 19.349], [4.388, -4.028, 19.445], [2.875, -6.372, 19.246], [7.478, -3.932, 19.238], [5.965, -6.464, 19.444], [10.348, -4.032, 19.357], [8.832, -6.365, 19.362], [13.295, -4.064, 19.158], [11.83, -6.516, 19.2], [16.273, -4.08, 19.226], [14.757, -6.515, 19.228], [19.202, -4.077, 19.197], [17.737, -6.501, 19.154], [1.483, -5.7, 21.69], [0.006, -3.263, 21.69], [4.438, -5.7, 21.69], [2.96, -3.263, 21.69], [7.392, -5.7, 21.69], [5.914, -3.263, 21.69], [10.346, -5.7, 21.69], [8.869, -3.263, 21.69], [13.3, -5.7, 21.69], [11.823, -3.263, 21.69], [16.254, -5.7, 21.69], [14.777, -3.263, 21.69], [19.208, -5.7, 21.69], [17.731, -3.263, 21.69], [1.483, -7.325, 24.043], [0.006, -4.888, 24.043], [4.437, -7.325, 24.043], [2.96, -4.888, 24.043], [7.392, -7.325, 24.043], [5.914, -4.888, 24.043], [10.346, -7.325, 24.043], [8.869, -4.888, 24.043], [13.3, -7.325, 24.043], [11.823, -4.888, 24.043], [16.254, -7.325, 24.043], [14.777, -4.888, 24.043], [19.208, -7.325, 24.043], [17.731, -4.888, 24.043]]}, "structure_relaxed_by_DFT": {"cell_angstrom": [[0.0, -4.874, 0.0], [20.679, 0.0, 0.0], [0.0, 0.0, 29.543]], "elements": ["Mo", "Mo", "Mo", "Mo", "Mo", "Mo", "Mo", "Mo", "Mo", "Mo", "Mo", "Mo", "Mo", "Mo", "Mo", "Mo", "Mo", "Mo", "Si", "Si", "Si", "Si", "Si", "Si", "Mo", "Mo", "Mo", "Mo", "Mo", "Mo", "Mo", "Mo", "Mo", "Mo", "Mo", "Mo", "Mo", "Mo", "Mo", "Mo", "Mo", "Mo", "Si", "Si", "Si", "Si", "Si", "Si", "Mo", "Mo", "Mo", "Mo", "Mo", "Mo", "Mo", "Mo", "Mo", "Mo", "Mo", "Mo", "Mo", "Mo", "Mo", "Mo", "Mo", "Mo", "Si", "Si", "Si", "Si", "Si", "Si", "Ag", "Ag", "Ag", "Ag", "Ag", "Ag", "Ag", "Ag", "Ag", "Ag", "Ag", "Ag", "Ag", "Ag", "Ag", "Ag", "Ag", "Ag", "Ag", "Ag", "Ag", "Ag", "Ag", "Ag", "Ag", "Ag", "Ag", "Ag", "Ag", "Ag", "Ag", "Ag", "Ag", "Ag", "Ag", "Ag", "Ag", "Ag", "Ag", "Ag", "Ag", "Ag", "Ag", "Ag", "Ag", "Ag", "Ag", "Ag", "Ag", "Ag", "Ag", "Ag", "Ag", "Ag", "Ag", "Ag"], "positions_angstrom": [[17.938, -2.446, 14.654], [4.126, -2.449, 14.598], [11.055, -2.435, 14.656], [19.962, 0.01, 14.658], [6.215, -0.011, 14.597], [13.087, -0.011, 14.652], [15.509, -1.215, 13.831], [1.7, -1.222, 13.747], [8.637, -1.224, 13.737], [15.512, -3.655, 13.829], [1.703, -3.66, 13.739], [8.637, -3.662, 13.743], [19.77, -2.434, 13.125], [5.998, -2.446, 13.102], [12.906, -2.435, 13.158], [18.114, -4.873, 13.158], [4.342, -4.884, 13.103], [11.251, -4.871, 13.126], [20.661, -0.0, 12.136], [6.903, -0.004, 12.119], [13.803, 0.002, 12.151], [17.216, -2.436, 12.153], [3.435, -2.441, 12.12], [10.357, -2.438, 12.135], [14.623, -2.436, 11.322], [0.819, -2.437, 11.292], [7.728, -2.44, 11.289], [16.396, -4.874, 11.322], [2.61, -4.877, 11.291], [9.521, -4.875, 11.291], [18.945, -1.218, 10.472], [5.17, -1.222, 10.459], [12.073, -1.219, 10.473], [18.945, -3.656, 10.473], [5.169, -3.66, 10.459], [12.073, -3.655, 10.472], [16.371, -2.437, 9.588], [2.585, -2.437, 9.588], [9.478, -2.437, 9.588], [14.648, 0.0, 9.588], [0.862, 0.0, 9.588], [7.755, 0.0, 9.588], [17.232, -4.874, 8.712], [3.446, -4.874, 8.712], [10.339, -4.874, 8.712], [13.787, -2.437, 8.712], [0.001, -2.437, 8.712], [6.894, -2.437, 8.712], [18.186, -2.437, 7.866], [4.4, -2.437, 7.866], [11.294, -2.437, 7.866], [19.725, -4.874, 7.866], [5.939, -4.874, 7.866], [12.832, -4.874, 7.866], [15.509, -1.219, 7.016], [1.723, -1.219, 7.016], [8.616, -1.219, 7.016], [15.51, -3.656, 7.016], [1.724, -3.656, 7.016], [8.616, -3.656, 7.016], [19.902, -2.438, 6.063], [6.116, -2.438, 6.063], [13.009, -2.438, 6.063], [18.009, 0.0, 6.063], [4.223, 0.0, 6.063], [11.116, 0.0, 6.063], [20.595, -0.001, 5.5], [6.809, -0.001, 5.5], [13.702, -0.001, 5.5], [17.316, -2.437, 5.5], [3.53, -2.437, 5.5], [10.423, -2.437, 5.5], [1.767, -7.363, 16.483], [0.553, -4.944, 16.994], [4.523, -7.262, 17.191], [3.284, -4.887, 15.96], [7.066, -7.323, 15.96], [5.831, -4.825, 17.192], [9.799, -7.377, 16.998], [8.584, -4.923, 16.478], [13.281, -7.309, 16.47], [11.439, -4.898, 16.807], [16.163, -7.308, 16.753], [14.86, -4.872, 16.754], [19.591, -7.338, 16.805], [17.749, -4.872, 16.488], [1.508, -3.92, 19.259], [-0.011, -6.468, 19.249], [4.374, -4.026, 19.341], [2.857, -6.366, 19.138], [7.493, -3.928, 19.139], [5.974, -6.463, 19.342], [10.36, -4.03, 19.25], [8.84, -6.356, 19.26], [13.298, -4.07, 19.052], [11.834, -6.514, 19.091], [16.271, -4.081, 19.139], [14.757, -6.518, 19.139], [19.195, -4.078, 19.091], [17.731, -6.508, 19.052], [1.482, -5.695, 21.546], [0.005, -3.258, 21.546], [4.437, -5.695, 21.546], [2.96, -3.258, 21.546], [7.391, -5.695, 21.546], [5.914, -3.258, 21.546], [10.345, -5.695, 21.546], [8.868, -3.258, 21.546], [13.299, -5.695, 21.546], [11.822, -3.258, 21.546], [16.253, -5.695, 21.546], [14.776, -3.258, 21.546], [19.207, -5.695, 21.546], [17.73, -3.258, 21.546], [1.482, -7.32, 23.899], [0.005, -4.883, 23.899], [4.437, -7.32, 23.899], [2.96, -4.883, 23.899], [7.391, -7.32, 23.899], [5.914, -4.883, 23.899], [10.345, -7.32, 23.899], [8.868, -4.883, 23.899], [13.299, -7.32, 23.899], [11.822, -4.883, 23.899], [16.253, -7.32, 23.899], [14.776, -4.883, 23.899], [19.207, -7.32, 23.899], [17.73, -4.883, 23.899]]}, "work_of_adhesion_is_capped": "The calculated work to part is larger than the metal's own work of cohesion, so the work of adhesion is the latter. The work to part is the interface's, and a margin of under about 0.1 J/m² doesn't settle which would break first.", "run_times": ["search of a film's placings with PET-MAD (128 atoms): 89 s on 16 vCPUs (Intel Xeon).", "r²SCAN+rVV10 relaxation of a slab, 5 runs (56 to 128 atoms): 70 to 716 s each on 16 vCPUs (AMD EPYC, Intel Xeon)."]}